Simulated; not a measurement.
{"formula": "CaAl2Se4", "space_group": "Cccm", "property": "band gap", "method": {"name": "HSE06, without phonons or spin–orbit coupling, but for the values that name the coupling", "program": "dft", "known_error": "In our tests on 150 semiconductors to which it gave 1 to 4 eV, HSE06 missed the measured gap by 0.3 eV on average, and was up to about 1 eV too narrow in ionic ones."}, "notes": ["HSE06's band edges were sought on its k-mesh, at points where the ground state's bands lie at or near their edges, and where its own levels pointed to a narrower gap. So a place that symmetry doesn't fix is usually taken from those bands, and is only rough.", "Coordinates of k are in the reciprocal axes of the conventional cell."], "caution": "The crystal's structure or ground state is in some doubt; see the notes after the results.", "structure": {"cell": {"a": 6.209, "b": 10.594, "c": 10.605}, "sites": [["Ca", "4a", 0, 0, 0.25], ["Al", "8l", 0.0013, 0.2613, 0], ["Se", "8k", 0.25, 0.25, 0.1724], ["Se", "8l", 0.2327, 0.9215, 0]], "relaxed_in": "r²SCAN+rVV10", "starting_structure": "a calculated one from the Materials Project"}, "values": {"band_gap_eV": 3.89, "gap_type": "indirect", "valence_top_at": "zone-boundary point k = (0, 0, 0.5)", "conduction_bottom_at": "near k = (0.56, 0, 0)", "least_direct_gap_eV": 4.06, "least_direct_gap_at": "Γ", "band_gap_with_spin_orbit_eV": 3.85}, "ground_state": {"method": "r²SCAN+rVV10", "program": "dft", "energy_above_hull_meV_per_atom": 6, "band_gap_eV": 3.48, "magnetic_order": "none"}, "notes_on_the_results": {"notes": ["The gap with spin–orbit coupling is HSE06's, less the 0.04 eV that the coupling takes from the gap in r²SCAN on this structure.", "The remaining notes are on the crystal's structure and ground state.", "The crystal lies 6 meV per atom above another structure of this formula, one from OQMD in space group Fddd."]}, "run_times": {"this_property": ["HSE06 single point with band energies (14 atoms, 18 k-points, bands at 9 k-points): 30 s on 16 vCPUs (AMD EPYC).", "r²SCAN single point, 2 runs (14 atoms): 10 s (32 k-points) and 17 s (108 k-points) on 4 vCPUs (AMD EPYC).", "r²SCAN single point with band energies (14 atoms, 32 k-points, bands at 55 k-points): 11 s on 16 vCPUs (AMD EPYC).", "r²SCAN single point with band energies (14 atoms, 32 k-points, bands at 26 k-points): 19 s on 4 vCPUs (AMD EPYC).", "r²SCAN+SOC single point with band energies (14 atoms, 32 k-points, with a search for the band edges over many further k-points): 21 s on 16 vCPUs (AMD EPYC).", "Together these used 20 vCPU-minutes.", "Of these, the runs added for a study of the band edges with spin–orbit coupling (methods run: r²SCAN, r²SCAN+SOC) used 12 vCPU-minutes.", "A calculation may also rest on runs that weren't added for it."]}}